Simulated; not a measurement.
{"formula": "Ra3In2O5Cl2", "space_group": "I4/mmm", "property": "relaxed structure and formation energy", "method": {"name": "r²SCAN", "program": "dft", "known_error": "On oxides and halides in our tests, it missed measured formation enthalpies by 0.07 eV per atom and volumes by 1% on average."}, "notes": ["A learned potential took the relaxation's first steps, and DFT finished it. No distortion of lower symmetry was looked for, except any that an order of spins or orbitals brings, so the crystal may be unstable against one.", "The values with spin–orbit coupling rest on a further run, with no atom moved. All the others leave it out.", "The hull is built from a list of measured and predicted phases of these elements, in the same method. Most of those were relaxed by a learned potential and then loosely by DFT, which in a few left the potential's cell as it was.", "A label such as Ra1 counts that element's sites, in the structure's order.", "The formation energy is relative to bcc Ra, tetragonal In, O₂ molecules and Cl₂ molecules.", "Our list of phases has no other structure of this formula, so none was compared.", "Nearly all the compounds of Ra from which the hull is built are copies of like elements' compounds, so a missing competing phase is likelier than usual.", "Radium has no stable isotope, so this crystal is radioactive.", "The gap of an oxide of Zn, Cd, In or tetravalent Sn in r²SCAN is often half the real one."], "structure": {"cell": {"a": 4.305, "c": 25.809}, "sites": [["Ra", "2a", 0, 0, 0], ["Ra", "4e", 0, 0, 0.1603], ["In", "4e", 0, 0, 0.4197], ["O", "2b", 0, 0, 0.5], ["O", "8g", 0, 0.5, 0.0913], ["Cl", "4e", 0, 0, 0.2954]], "relaxed_in": "r²SCAN", "before_relaxation": {"source": "a guess, made by putting other elements into another crystal's structure, with its cell estimated from like compounds, by learned potentials and a fit to DFT's volumes", "space_group": "I4/mmm", "cell": {"a": 4.364, "c": 25.914}, "sites": [["Ra", "2a", 0, 0, 0], ["Ra", "4e", 0, 0, 0.1604], ["In", "4e", 0, 0, 0.4188], ["O", "2b", 0, 0, 0.5], ["O", "8g", 0, 0.5, 0.0928], ["Cl", "4e", 0, 0, 0.2936]]}}, "values": {"formation_energy_eV_per_atom": -2.436, "energy_above_hull_meV_per_atom": 0, "cohesive_energy_eV_per_atom": 4.6, "band_gap_eV": 1.81, "gap_is_direct": false, "least_direct_gap_eV": 2.39, "density_g_per_cm3": 7.35, "volume_Å3_per_atom": 19.93, "magnetic_order": "none", "formation_energy_with_spin_orbit_eV_per_atom": -2.434, "band_gap_with_spin_orbit_eV": 1.81, "least_direct_gap_with_spin_orbit_eV": 2.29, "dimensions_of_bonding": 3, "is_polar": false, "nearest_neighbours_Å": {"In–O": 2.07, "Ra–O": 2.79, "In–Cl": 3.21}, "neighbours": {"Ra1": "12 O (4 at 3.04 and 8 at 3.19 Å) [RaO₁₂ cuboctahedron]", "Ra2": "4 O at 2.79 Å and 5 Cl (4 at 3.25 and 1 at 3.49 Å)", "In": "5 O (1 at 2.07 and 4 at 2.17 Å) and 1 Cl at 3.21 Å [InO₅ square pyramid]", "O1": "2 In at 2.07 Å (180° apart) and 4 Ra at 3.04 Å", "O2": "2 In at 2.17 Å (165° apart) and 4 Ra (2 at 2.79 and 2 at 3.19 Å)", "Cl": "1 In at 3.21 Å and 5 Ra (4 at 3.25 and 1 at 3.49 Å)"}, "shortest_distances_of_other_pairs_Å": {"Ra–In": 3.68}, "lowest_mixture_of_other_formulas": [{"formula": "Ra2InO3Cl", "space_group": "P4/nmm", "share_of_atoms": 0.729, "formation_energy_eV_per_atom": -2.481, "structure_is_by_analogy": true}, {"formula": "In2O3", "space_group": "Ia-3", "share_of_atoms": 0.156, "formation_energy_eV_per_atom": -1.851, "structure_is_from": "the Materials Project"}, {"formula": "Ra4OCl6", "space_group": "P6_3mc", "share_of_atoms": 0.115, "formation_energy_eV_per_atom": -2.889, "structure_is_by_analogy": true}], "energy_above_that_mixture_meV_per_atom": -7}, "notes_on_the_results": {"notes": ["Through its 12 O, Ra1 shares faces with 6 Ra and 8 In, and corners with 12 Ra. Through its 4 O and 5 Cl, Ra2 shares faces with 5 Ra and 4 In, edges with 4 Ra, and corners with 8 Ra and 1 In. Through its 5 O and 1 Cl, In shares faces with 8 Ra, and corners with 1 Ra and 5 In (In–O–In 165 to 180°).", "The relaxed crystal is itself among the listed phases, one built by analogy with a form of Ba₃In₂O₅Cl₂.", "No moments survive from a start with parallel spins.", "The band gap is indirect, from the zone-boundary point k = (0.5, 0.5, 0) to Γ. The least direct gap lies at Γ. Here k is in the reciprocal axes of the conventional cell."]}, "run_times": {"relaxation_and_ground_state": ["The learned potential PET-MAD, first guess at the structure, which DFT may not use (12 atoms): 11 s on 4 vCPUs (Intel Xeon).", "r²SCAN single point, 3 runs (12 atoms): from 12 s (25 k-points) to 38 s (49 k-points, spin-polarised) on 4 vCPUs (Intel Xeon), summing to 76 s.", "r²SCAN relaxation (12 atoms, 49 k-points, 6 steps): 78 s on 4 vCPUs (Intel Xeon).", "r²SCAN single point with band energies, 2 runs (12 atoms, 49 k-points): 25 s (bands at 11 k-points) and 33 s (bands at 44 k-points) on 4 vCPUs (Intel Xeon).", "r²SCAN+SOC single point with band energies (12 atoms, 25 k-points, bands at 9 k-points): 34 s on 16 vCPUs (Intel Xeon).", "Together these used 24 vCPU-minutes."]}}